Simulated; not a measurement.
{"formula": "RbCd2F6", "space_group": "P-31m", "property": "band gap", "method": {"name": "HSE06, without phonons or spin–orbit coupling", "program": "The DFT code, with its own PAW data", "known_error": "We have no test on such magnets, and in our tests on 44 magnetic insulators of 3d metals HSE06 missed the measured gap by 0.7 eV on average."}, "notes": ["The remaining notes are on the crystal's structure and ground state.", "r²SCAN can give a metal moments that are too large, or that the real one lacks, and can choose the wrong order."], "caution": "The crystal's structure or ground state is in some doubt; see the notes after the results.", "structure": {"cell": {"a": 5.887, "c": 5.829}, "sites": [["Rb", "1a", 0, 0, 0], ["Cd", "2d", "1/3", "2/3", 0.5], ["F", "6k", 0.381, 0, 0.2996]], "relaxed_in": "r²SCAN", "starting_structure": "a calculated one from the Alexandria database"}, "values": {"band_gap_eV": 0.31, "gap_type": null, "least_direct_gap_eV": null, "sizes_of_the_largest_moments_within_atomic_spheres_μB": {"F": 0.21, "Cd": 0.1}}, "ground_state": {"method": "r²SCAN", "program": "dft", "energy_above_hull_meV_per_atom": 92, "band_gap_eV": 0.0, "magnetic_order": "ferromagnetic", "kind_of_order_is_decided_in_this_method": false}, "notes_on_the_results": {"notes": ["By itself the majority spin has a gap of 6.76 eV, and the minority spin one of 0.31.", "The band edges were sought over the whole zone, but the least direct gap wasn't.", "HSE06's state is the lowest that the DFT code found in a search among other orbitals, spin states and valences, in the ground state's cell and magnetic order.", "It lies 3.1 meV per atom below the state that HSE06 reaches without a search, which has no gap.", "Its electrons have less symmetry than the structure, which wasn't relaxed in that state.", "A distortion would probably widen the gap.", "The search can miss a lower state, and doesn't try orders of the charges or orbitals that need a larger cell.", "The gap is from a k-mesh of 96 points, and changes by under 1% on one of 288.", "The remaining notes are on the crystal's structure and ground state.", "The magnetic order is undecided, since a rougher run with opposed spins, which are slight within the atomic spheres, ended near or below parallel spins and wasn't followed up.", "The crystal's carriers and moments are those of holes in its anions' p bands. A functional without exact exchange spreads such holes too far, and so can a hybrid on the same symmetric structure. A real crystal would probably trap them, on single anions or in bonds between two, and not be a magnetic metal."]}, "run_times": {"this_property": ["HSE06 single point (9 atoms, 96 k-points, spin-polarised): 40 s on 16 vCPUs (Intel Xeon).", "HSE06 search for a lower state of the electrons (9 atoms, 96 k-points, spin-polarised): 9.7 min on 16 vCPUs (Intel Xeon).", "HSE06 single point with a search for the band edges (9 atoms, 96 k-points, spin-polarised): 60 s on 16 vCPUs (Intel Xeon).", "HSE06 single point with a search for the band edges, on a denser k-mesh (9 atoms, 288 k-points, spin-polarised): 2.9 min on 16 vCPUs (Intel Xeon).", "Together these used 3.8 vCPU-hours."]}}